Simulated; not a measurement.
{"material": "Pnma GeSe(100) on P-3c1 Mg₄Ta₂O₉(0001)", "family": "junctions of semiconductors and insulators", "design": {"substrate": "Mg4Ta2O9", "film": "GeSe", "fit": 1}, "method": "One abrupt interface between two stoichiometric slabs in vacuum, at 0 K, with the film strained to the substrate. Indices are on the axes of each space group's standard setting. Each crystal was relaxed beforehand in r²SCAN+rVV10 in VASP. The learned potential PET-MAD ranked its faces and endings, and with D3 chose the arrangement, and but for magnetic metals and some other magnets set the film's thinning and inner displacements and each slab's far face, which DFT holds as they are. r²SCAN+rVV10 in our DFT code (PAW, 480 eV, dipole correction) relaxed up to 6 Å on each side of the interface, and the same atoms of each slab alone, for up to three pairs of endings. The values are those of the pair with the highest work of separation less the cost of its two cuts, which is the potential's less what the bare slabs gain in DFT. Band edges are those of the unstrained bulk crystals in HSE06, plus any spin–orbit shift from r²SCAN in VASP, lined up by the atoms' potentials in each slab's middle, and followed to the interface along any field there.", "check_against_measurements": {"summary": "The valence offsets were compared with published measurements on 103 pairs, whatever face was measured, and the conduction offsets on 40, many of them derived from measured gaps. They were 0.91 and 0.93 eV off (root mean square). Half of the valence offsets were within 0.38 eV, but 19 missed by over 1 eV, and the worst by 3.9 eV. Sorted afterwards, those with a face that is said to be made neutral by a partly filled plane, or with a warning of a field, did no better than predicting no change, and those with a gap of over 6 eV were about 1.2 eV off. The work and the dipole are unchecked. About a fifth of the library was added after this comparison: most of its magnets, ordered alloys and semimetals, every crystal of over 24 atoms, and those with Pr, Nd or a noble gas.", "properties": {"valence offset": {"bar": "missed, with a mean error in a change of 0.92 eV, against a bar of 0.35 and 1.76 for predicting no change", "least_change_taken_as_resolved": "0.95 eV"}, "conduction offset": {"bar": "missed, with a mean error in a change of 0.70 eV, against a bar of 0.35 and 1.42 for predicting no change", "least_change_taken_as_resolved": "0.95 eV"}}}, "warnings": ["Only those faces of Mg₄Ta₂O₉ that have small cells were tried, so it may have one of lower energy.", "Nothing tests how far the two crystals would react in time, or whether this interface could be grown. Other faces, endings or oxygen contents can give very different values."], "caution": "Some of these results are doubtful; see the notes after them.", "substrate": {"formula": "Mg4Ta2O9", "space_group": "P-3c1", "lattice_lengths_A": [5.135, 5.135, 13.96], "face": "(0001)", "cells_in_the_ending": 1, "outer_planes_before_relaxing": "Mg, O₃ at 1.0 Å, Ta at 1.8 Å, Mg at 2.4 Å", "on_the_relaxed_bare_face": "each element's outermost atom lies at a depth of 0.0 Å for Mg, 0.3 Å for O and 1.2 Å for Ta", "hse06_gap_eV": 5.89, "r2scan_rvv10_gap_without_spin_orbit_coupling_eV": 4.82, "spin_orbit_coupling_included": true, "bare_ionisation_energy_eV": 6.44, "bare_electron_affinity_eV": 0.55}, "film": {"formula": "GeSe", "space_group": "Pnma", "lattice_lengths_A": [10.904, 3.785, 4.571], "face": "(100)", "cells_in_the_ending": 1, "outer_planes_before_relaxing": "GeSe, GeSe at 2.6 Å", "on_the_relaxed_bare_face": "each element's outermost atom lies at a depth of 0.0 Å for Ge and 0.2 Å for Se", "note": "The lattice lengths are the unstrained crystal's, and the bare levels the strained film's.", "hse06_gap_eV": 1.33, "r2scan_rvv10_gap_without_spin_orbit_coupling_eV": 1.04, "spin_orbit_coupling_included": true, "bare_ionisation_energy_eV": 4.93, "bare_electron_affinity_eV": 3.6}, "fit": "4 cells of GeSe(100) on 3 of Mg₄Ta₂O₉(0001), with [021] along [1-100], in 68.5 Å² and 215 atoms; the film is strained by +1.7% and −2.7% in the plane and +0.6% along its normal", "values": {"valence_offset_eV": 1.71, "conduction_offset_eV": -2.84, "work_of_separation_J_per_m2": 0.57, "shortest_distance_across_A": 2.79, "interface_dipole_eV": 0.2, "alignment": "straddling (type I), with the lower conduction edge in GeSe and the higher valence edge in GeSe"}, "standard_errors": {}, "definitions": {"valence_offset_eV": "The film's valence edge less the substrate's.", "conduction_offset_eV": "The film's conduction edge less the substrate's.", "work_of_separation_J_per_m2": "The energy to part the interface into two relaxed slabs, with the film still strained.", "shortest_distance_across_A": "The shortest distance between an atom of the substrate and one of the film.", "interface_dipole_eV": "How far joining raises the film's levels against the substrate's, from where a common vacuum level puts them."}, "search": ["the learned potential PET-MAD, with D3's dispersion, relaxed 32 placings, and has a work of separation of 0.68 J/m² for this one", "Mg₄Ta₂O₉ ends, before relaxing and in one cell of its face, in Mg, O₃ at 1.0 Å, Ta at 1.8 Å, Mg at 2.4 Å", "GeSe ends, before relaxing and in one cell of its face, in GeSe, GeSe at 2.6 Å"], "other_endings": [], "bonding": "shortest distance across 2.79 Å (Se–Mg, the film's atom first); contacts within 1.17 times their covalent radii and 0.7 Å of both atoms' shortest: Se–Mg 4.4 per nm² at 2.79–3.01 Å, Ge–Mg 2.9 per nm² at 3.00–3.02 Å", "structure": {"cell_A": [[0.0, 8.895, 0.0], [-7.703, -4.447, 0.0], [0.0, 0.0, 60.48]], "symbols": "Mg O O O Ta Mg O O O Mg Ta O O O Mg Mg O O O Ta Mg O O O Mg Ta O O O Mg Mg O O O Ta Mg O O O Mg Ta O O O Mg Mg O O O Ta Mg O O O Mg Ta O O O Mg Mg O O O Ta Mg O O O Mg Ta O O O Mg Mg O O O Ta Mg O O O Mg Ta O O O Mg Mg O O O Ta Mg O O O Mg Ta O O O Mg Mg O O O Ta Mg O O O Mg Ta O O O Mg Mg O O O Ta Mg O O O Mg Ta O O O Mg Ge Se Se Ge Ge Se Se Ge Ge Se Se Ge Ge Se Se Ge Ge Se Se Ge Ge Se Se Ge Ge Se Se Ge Ge Se Se Ge Ge Se Se Ge Ge Se Se Ge Ge Se Se Ge Ge Se Se Ge Ge Se Se Ge Ge Se Se Ge Ge Se Se Ge Ge Se Se Ge Ge Se Se Ge Ge Se Se Ge Ge Se Se Ge Ge Se Se Ge", "substrate_atoms": 135, "positions_from_the_learned_potential_A": [[-5.14, 2.96, 6.89], [-0.95, 1.39, 7.27], [-3.46, 0.12, 7.27], [-3.3, 2.93, 7.27], [-5.14, -0.0, 8.1], [-2.57, 1.48, 8.63], [-6.95, 3.15, 9.59], [-4.39, 1.3, 9.59], [-1.5, -0.0, 9.59], [-5.14, 2.96, 10.46], [-5.13, -0.0, 11.08], [-3.54, 3.02, 11.9], [-5.99, 4.32, 11.9], [-5.88, 1.55, 11.9], [-2.57, 1.48, 12.86], [-5.14, 2.96, 13.31], [-4.17, 1.42, 14.26], [-1.72, 0.13, 14.26], [-1.82, 2.9, 14.26], [-5.14, 0.0, 15.07], [-2.57, 1.48, 15.74], [-5.88, 1.29, 16.57], [-3.31, 3.16, 16.57], [-3.65, -0.0, 16.57], [-5.14, 2.96, 17.4], [-5.14, 0.0, 18.07], [-6.73, 3.02, 18.88], [-4.28, 4.32, 18.88], [-4.39, 1.55, 18.88], [-2.57, 1.48, 19.84], [-5.14, 2.96, 20.29], [-0.97, 1.42, 21.24], [-3.42, 0.13, 21.24], [-3.32, 2.9, 21.24], [-5.14, 0.0, 22.06], [-2.56, 1.48, 22.72], [-6.94, 3.16, 23.54], [-4.4, 1.3, 23.54], [-1.5, -0.02, 23.55], [-5.13, 2.96, 24.54], [-5.13, -0.01, 25.03], [-3.47, 3.01, 25.84], [-6.02, 4.35, 25.85], [-5.86, 1.5, 25.86], [-2.57, 1.45, 26.48], [-0.0, 2.96, 6.89], [-3.52, 5.83, 7.27], [-6.03, 4.57, 7.27], [-5.87, -1.52, 7.27], [-0.0, 8.89, 8.1], [-5.14, 5.93, 8.63], [-1.82, 3.15, 9.59], [-6.96, -3.15, 9.59], [-4.07, 4.44, 9.59], [-0.0, 2.96, 10.46], [-7.7, 4.45, 11.08], [-6.1, -1.42, 11.9], [-0.85, 4.32, 11.9], [-0.75, 1.55, 11.9], [-5.14, -2.96, 12.86], [0.0, 2.96, 13.31], [-6.73, -3.02, 14.26], [-4.28, 4.57, 14.26], [-4.39, -1.55, 14.26], [0.0, 0.0, 15.07], [-5.14, -2.96, 15.74], [-0.74, 1.29, 16.57], [-5.88, -1.29, 16.57], [-6.22, 4.45, 16.57], [0.0, 2.96, 17.4], [0.0, 0.0, 18.07], [-1.6, 3.02, 18.88], [-6.85, -0.13, 18.88], [-6.95, -2.9, 18.88], [-5.14, -2.96, 19.84], [0.0, 2.96, 20.29], [-3.54, 5.87, 21.24], [-5.99, 4.57, 21.24], [-5.88, -1.55, 21.24], [-7.7, 4.45, 22.07], [-5.14, 5.93, 22.71], [-1.81, 3.17, 23.55], [-6.97, -3.14, 23.54], [-4.06, 4.44, 23.56], [-0.01, 2.98, 24.53], [-0.0, 0.01, 25.03], [-6.08, -1.41, 25.83], [-0.89, 4.37, 25.89], [-0.76, 1.52, 25.85], [-5.17, -2.95, 26.49], [-2.57, 7.41, 6.89], [-6.08, 1.39, 7.27], [-0.89, 4.57, 7.27], [-0.73, 7.37, 7.27], [-2.57, 4.44, 8.1], [-0.0, 5.93, 8.63], [-4.39, -1.3, 9.59], [-1.82, 5.75, 9.59], [-6.64, -0.0, 9.59], [-2.57, 7.41, 10.46], [-2.57, 4.45, 11.08], [-0.97, 7.47, 11.9], [-3.42, -0.13, 11.9], [-3.32, 6.0, 11.9], [0.0, 5.93, 12.86], [-2.57, 7.41, 13.31], [-1.6, 5.87, 14.26], [-6.85, 0.13, 14.26], [-6.95, 2.9, 14.26], [-2.57, 4.45, 15.07], [0.0, 5.93, 15.74], [-3.31, 5.73, 16.57], [-0.74, 7.61, 16.57], [-1.08, 4.45, 16.57], [-2.57, 7.41, 17.4], [-2.57, 4.45, 18.07], [-4.17, -1.42, 18.88], [-1.72, -0.13, 18.88], [-1.82, 6.0, 18.88], [0.0, 5.93, 19.84], [-2.57, 7.41, 20.29], [-6.1, 1.42, 21.24], [-0.85, 4.57, 21.24], [-0.75, 7.34, 21.24], [-2.57, 4.45, 22.07], [-0.0, 5.93, 22.72], [-4.37, -1.29, 23.54], [-1.84, 5.75, 23.56], [-6.63, -0.01, 23.54], [-2.56, 7.41, 24.55], [-2.58, 4.45, 25.06], [-0.92, 7.5, 25.86], [-3.46, -0.13, 25.89], [-3.34, 5.94, 25.91], [-7.68, 1.51, 26.45], [-7.3, 1.71, 53.59], [-2.04, 6.97, 53.42], [-6.86, 1.96, 51.12], [-6.35, 4.48, 50.94], [-0.65, 5.56, 48.07], [-0.14, 8.07, 47.82], [-4.96, 3.07, 45.56], [-7.39, 3.9, 45.32], [-7.28, 1.71, 42.58], [-2.01, 6.98, 42.33], [-6.83, 1.98, 40.08], [-6.32, 4.49, 39.83], [-0.65, 5.56, 37.09], [-0.14, 8.07, 36.84], [-4.96, 3.07, 34.59], [-7.39, 3.9, 34.34], [-7.37, 1.71, 31.61], [-2.06, 6.98, 31.3], [-6.79, 2.04, 29.01], [-6.32, 4.55, 28.86], [-3.45, 3.93, 53.59], [-5.89, 4.74, 53.42], [-3.01, 4.18, 51.12], [-2.5, 6.71, 50.94], [-4.5, 3.34, 48.07], [-3.99, 5.85, 47.82], [-1.11, 5.29, 45.56], [-3.54, 6.12, 45.32], [-3.43, 3.93, 42.58], [-5.86, 4.76, 42.33], [-2.97, 4.2, 40.08], [-2.47, 6.71, 39.83], [-4.5, 3.34, 37.09], [-3.99, 5.85, 36.84], [-1.11, 5.29, 34.59], [-3.54, 6.12, 34.34], [-3.45, 3.95, 31.49], [-5.92, 4.76, 31.32], [-3.01, 4.2, 29.01], [-2.45, 6.74, 28.77], [-5.37, -1.63, 53.59], [-0.11, 3.63, 53.42], [-4.94, -1.37, 51.12], [-4.42, 1.15, 50.94], [-6.42, -2.22, 48.07], [-5.92, 0.29, 47.82], [-3.03, -0.27, 45.56], [-5.47, 0.56, 45.32], [-5.36, -1.63, 42.58], [-0.08, 3.64, 42.33], [-4.9, -1.36, 40.08], [-4.39, 1.15, 39.83], [-6.42, -2.22, 37.09], [-5.92, 0.29, 36.84], [-3.03, -0.27, 34.59], [-5.47, 0.56, 34.34], [-5.39, -1.61, 31.52], [-0.12, 3.65, 31.32], [-4.89, -1.33, 28.97], [-4.41, 1.2, 28.81], [-1.52, 0.6, 53.59], [-3.97, 1.41, 53.42], [-1.09, 0.85, 51.12], [-0.57, 3.37, 50.94], [-2.57, 0.0, 48.07], [-2.07, 2.51, 47.82], [-6.88, -2.49, 45.56], [-1.61, 2.79, 45.32], [-1.5, 0.59, 42.58], [-3.94, 1.42, 42.33], [-1.05, 0.87, 40.08], [-0.54, 3.38, 39.83], [-2.57, 0.0, 37.09], [-2.07, 2.51, 36.84], [-6.88, -2.49, 34.59], [-1.61, 2.79, 34.34], [-1.57, 0.61, 31.52], [-4.0, 1.42, 31.26], [-1.08, 0.89, 28.99], [-0.53, 3.42, 28.81]], "relaxed_positions_A": [[-5.14, 2.96, 6.89], [-0.95, 1.39, 7.27], [-3.46, 0.12, 7.27], [-3.3, 2.93, 7.27], [-5.14, -0.0, 8.1], [-2.57, 1.48, 8.63], [-6.95, 3.15, 9.59], [-4.39, 1.3, 9.59], [-1.5, -0.0, 9.59], [-5.14, 2.96, 10.46], [-5.13, -0.0, 11.08], [-3.54, 3.02, 11.9], [-5.99, 4.32, 11.9], [-5.88, 1.55, 11.9], [-2.57, 1.48, 12.86], [-5.14, 2.96, 13.31], [-4.17, 1.42, 14.26], [-1.72, 0.13, 14.26], [-1.82, 2.9, 14.26], [-5.14, 0.0, 15.07], [-2.57, 1.48, 15.74], [-5.88, 1.29, 16.57], [-3.31, 3.16, 16.57], [-3.65, 0.0, 16.57], [-5.14, 2.96, 17.4], [-5.14, 0.0, 18.07], [-6.73, 3.02, 18.88], [-4.28, 4.32, 18.88], [-4.39, 1.55, 18.88], [-2.57, 1.48, 19.84], [-5.14, 2.96, 20.29], [-0.97, 1.42, 21.24], [-3.42, 0.13, 21.24], [-3.32, 2.9, 21.24], [-5.14, 0.0, 22.05], [-2.57, 1.48, 22.7], [-6.94, 3.15, 23.55], [-4.39, 1.29, 23.55], [-1.5, -0.01, 23.55], [-5.13, 2.95, 24.53], [-5.13, -0.02, 25.02], [-3.48, 3.01, 25.85], [-6.03, 4.33, 25.87], [-5.85, 1.5, 25.88], [-2.56, 1.44, 26.4], [-0.0, 2.96, 6.89], [-3.52, 5.83, 7.27], [-6.03, 4.57, 7.27], [-5.87, -1.52, 7.27], [-0.0, 8.89, 8.1], [-5.14, 5.93, 8.63], [-1.82, 3.15, 9.59], [-6.96, -3.15, 9.59], [-4.07, 4.44, 9.59], [-0.0, 2.96, 10.46], [-7.7, 4.45, 11.08], [-6.1, -1.42, 11.9], [-0.85, 4.32, 11.9], [-0.75, 1.55, 11.9], [-5.14, -2.96, 12.86], [0.0, 2.96, 13.31], [-6.73, -3.02, 14.26], [-4.28, 4.57, 14.26], [-4.39, -1.55, 14.26], [0.0, 0.0, 15.07], [-5.14, -2.96, 15.74], [-0.74, 1.29, 16.57], [-5.88, -1.29, 16.57], [-6.22, 4.45, 16.57], [0.0, 2.96, 17.4], [0.0, 0.0, 18.07], [-1.6, 3.02, 18.88], [-6.85, -0.13, 18.88], [-6.95, -2.9, 18.88], [-5.14, -2.96, 19.84], [0.0, 2.96, 20.29], [-3.54, 5.87, 21.24], [-5.99, 4.57, 21.24], [-5.88, -1.55, 21.24], [-7.7, 4.45, 22.05], [-5.14, 5.93, 22.7], [-1.81, 3.16, 23.56], [-6.96, -3.15, 23.55], [-4.07, 4.45, 23.57], [-0.0, 2.97, 24.52], [-0.0, 0.01, 25.02], [-6.09, -1.4, 25.84], [-0.9, 4.35, 25.92], [-0.75, 1.52, 25.86], [-5.16, -2.95, 26.4], [-2.57, 7.41, 6.89], [-6.08, 1.39, 7.27], [-0.89, 4.57, 7.27], [-0.73, 7.37, 7.27], [-2.57, 4.44, 8.1], [-0.0, 5.93, 8.63], [-4.39, -1.3, 9.59], [-1.82, 5.75, 9.59], [-6.64, -0.0, 9.59], [-2.57, 7.41, 10.46], [-2.57, 4.45, 11.08], [-0.97, 7.47, 11.9], [-3.42, -0.13, 11.9], [-3.32, 6.0, 11.9], [0.0, 5.93, 12.86], [-2.57, 7.41, 13.31], [-1.6, 5.87, 14.26], [-6.85, 0.13, 14.26], [-6.95, 2.9, 14.26], [-2.57, 4.45, 15.07], [0.0, 5.93, 15.74], [-3.31, 5.73, 16.57], [-0.74, 7.61, 16.57], [-1.08, 4.45, 16.57], [-2.57, 7.41, 17.4], [-2.57, 4.45, 18.07], [-4.17, -1.42, 18.88], [-1.72, -0.13, 18.88], [-1.82, 6.0, 18.88], [0.0, 5.93, 19.84], [-2.57, 7.41, 20.29], [-6.1, 1.42, 21.24], [-0.85, 4.57, 21.24], [-0.75, 7.34, 21.24], [-2.57, 4.45, 22.06], [-0.0, 5.93, 22.7], [-4.37, -1.3, 23.55], [-1.82, 5.74, 23.58], [-6.64, -0.0, 23.55], [-2.56, 7.4, 24.54], [-2.58, 4.44, 25.05], [-0.93, 7.5, 25.87], [-3.47, -0.15, 25.9], [-3.32, 5.94, 25.94], [-7.68, 1.5, 26.36], [-7.33, 1.7, 53.47], [-2.08, 6.96, 53.29], [-6.9, 1.96, 50.99], [-6.38, 4.48, 50.81], [-0.68, 5.56, 47.94], [-0.18, 8.07, 47.69], [-4.99, 3.07, 45.44], [-7.43, 3.89, 45.19], [-7.32, 1.7, 42.46], [-2.04, 6.98, 42.21], [-6.86, 1.98, 39.95], [-6.35, 4.48, 39.71], [-0.68, 5.56, 36.97], [-0.18, 8.07, 36.72], [-4.99, 3.07, 34.46], [-7.43, 3.89, 34.22], [-7.4, 1.7, 31.51], [-2.09, 6.97, 31.19], [-6.84, 2.02, 28.97], [-6.35, 4.52, 28.79], [-3.48, 3.93, 53.47], [-5.93, 4.74, 53.29], [-3.05, 4.18, 50.99], [-2.53, 6.7, 50.81], [-4.53, 3.33, 47.94], [-4.03, 5.84, 47.69], [-1.14, 5.29, 45.44], [-3.57, 6.12, 45.19], [-3.46, 3.92, 42.46], [-5.9, 4.75, 42.21], [-3.01, 4.2, 39.95], [-2.5, 6.71, 39.71], [-4.53, 3.33, 36.97], [-4.03, 5.84, 36.72], [-1.14, 5.29, 34.46], [-3.57, 6.12, 34.22], [-3.45, 3.94, 31.41], [-5.91, 4.76, 31.27], [-3.02, 4.2, 28.93], [-2.5, 6.72, 28.61], [-5.41, -1.63, 53.47], [-0.15, 3.63, 53.29], [-4.97, -1.38, 50.99], [-4.46, 1.14, 50.81], [-6.46, -2.22, 47.94], [-5.95, 0.28, 47.69], [-3.07, -0.27, 45.44], [-5.5, 0.56, 45.19], [-5.39, -1.63, 42.46], [-0.12, 3.64, 42.21], [-4.94, -1.36, 39.95], [-4.43, 1.15, 39.71], [-6.46, -2.22, 36.97], [-5.95, 0.28, 36.72], [-3.07, -0.27, 34.46], [-5.5, 0.56, 34.22], [-5.41, -1.62, 31.45], [-0.14, 3.64, 31.24], [-4.93, -1.35, 28.93], [-4.45, 1.18, 28.72], [-1.56, 0.59, 53.47], [-4.0, 1.4, 53.29], [-1.12, 0.85, 50.99], [-0.61, 3.37, 50.81], [-2.61, -0.0, 47.94], [-2.1, 2.51, 47.69], [-6.92, -2.49, 45.44], [-1.65, 2.78, 45.19], [-1.54, 0.59, 42.46], [-3.97, 1.42, 42.21], [-1.08, 0.86, 39.95], [-0.58, 3.37, 39.71], [-2.61, -0.0, 36.97], [-2.1, 2.51, 36.72], [-6.92, -2.49, 34.46], [-1.65, 2.78, 34.22], [-1.59, 0.58, 31.46], [-4.01, 1.42, 31.2], [-1.09, 0.88, 28.96], [-0.55, 3.4, 28.7]], "largest_force_eV_per_A": 0.068}, "notes_on_the_results": {"warnings": ["The calculated cell of GeSe differs in shape from its measured one by over 5%, so the fit and the strains may not be the real crystal's."]}, "run_times": ["structure search with the learned potential PET-MAD and D3 (215 atoms): 447 s on 16 vCPUs (AMD EPYC).", "r²SCAN+rVV10 potentials and edges of a bulk crystal in our DFT code, 2 runs (8 to 30 atoms): 7 to 8 s each on 16 vCPUs (AMD EPYC).", "HSE06 band edges of a bulk crystal in our DFT code (30 atoms): 26 s on 60 vCPUs (AMD EPYC).", "HSE06 band edges of a bulk crystal in our DFT code (8 atoms): 10 s on 16 vCPUs (AMD EPYC).", "r²SCAN+rVV10 relaxation of a slab in our DFT code, 3 runs (80 to 215 atoms): 98 to 686 s each on 16 vCPUs (AMD EPYC, Intel Xeon).", "r²SCAN+rVV10 single point of a slab in our DFT code (215 atoms): 472 s on 60 vCPUs (Intel Xeon).", "r²SCAN+rVV10 single point of a slab in our DFT code, 2 runs (80 to 135 atoms): 112 to 114 s each on 16 vCPUs (AMD EPYC)."]}